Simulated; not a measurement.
{"series": "Atoms on a site of Te, beside another of the same in the same plane of atoms, in monolayer MoTe₂", "what_changes": "what is put in", "about": "These values are gathered from the members' own records, and the series may have further members that aren't given here. A pair of members is compared in the methods that have both. The methods disagree on it if two put it in opposite orders, each by more than any stated margin, and it's otherwise too close to tell if one is within that margin. Signs are counted likewise. A percentage is null where the mean size is within the margin. Agreement between methods doesn't show that they're right.", "quantities": [{"quantity": "the neutral defect's formation energy, with every element from its own phase, in eV", "methods_and_checks": ["Plane-wave DFT, of single defects or pairs in free-standing monolayers, in cells of 72 to 252 sites at Γ, with no spin–orbit coupling. Each charge's lowest shape and spin was searched for, and charged cells are corrected to a lone defect. HSE06, r²SCAN+rVV10 and rev-vdW-DF2 are relaxed on their own lattices. The screened hybrid, whose exact exchange follows the sheet's screening, is a single point on HSE06's structure. X_Y is X on a site of Y, v a vacancy, ad an adatom and i an interstitial. The levels missed their lab check, by about 15% of the gap against 12 that were measured on substrates, and ordered those no better than chance. HSE06's type of doping was right in 24 of 26 cases. No formation energy was checked against a measurement."], "members": [{"member": "C_Te–C_Te", "HSE06": 5.32, "r²SCAN+rVV10": 4.94, "rev-vdW-DF2": 4.63}, {"member": "N_Te–N_Te", "HSE06": 2.37, "r²SCAN+rVV10": 1.44, "rev-vdW-DF2": 1.14}, {"member": "O_Te–O_Te", "HSE06": -2.65, "r²SCAN+rVV10": -3.55, "rev-vdW-DF2": -3.77}, {"member": "F_Te–F_Te", "HSE06": -2.11, "r²SCAN+rVV10": -2.82, "rev-vdW-DF2": -2.32}, {"member": "P_Te–P_Te", "note": "At the charge 0, r²SCAN+rVV10 has another shape or spin than HSE06, and rev-vdW-DF2 starts from that.", "HSE06": 1.26, "r²SCAN+rVV10": 1.14, "rev-vdW-DF2": 0.95}, {"member": "S_Te–S_Te", "HSE06": -1.64, "r²SCAN+rVV10": -1.85, "rev-vdW-DF2": -1.91}, {"member": "Se_Te–Se_Te", "HSE06": -1.17, "r²SCAN+rVV10": -1.25, "rev-vdW-DF2": -1.2}], "agreement": {"margin": 0.1, "all methods": {"on_each_member's_sign": {"agree": 7, "disagree": 0}, "on_each_pair's_order": {"agree": 21, "disagree": 0}}, "r²SCAN+rVV10 against HSE06": {"on_each_member's_sign": {"agree": 7, "disagree": 0}, "on_each_pair's_order": {"agree": 21, "disagree": 0}, "mean_difference": -0.476, "mean_absolute_difference_as_percent_of_the_mean_size": 20.2, "mean_absolute_difference_in_changes_between_members_as_percent_of_their_mean_size": 12.9}, "rev-vdW-DF2 against HSE06": {"on_each_member's_sign": {"agree": 7, "disagree": 0}, "on_each_pair's_order": {"agree": 21, "disagree": 0}, "mean_difference": -0.551, "mean_absolute_difference_as_percent_of_the_mean_size": 23.4, "mean_absolute_difference_in_changes_between_members_as_percent_of_their_mean_size": 16.3}}}, {"quantity": "the (+1/0) level, in eV above the middle of each method's own gap", "methods_and_checks": ["Plane-wave DFT, of single defects or pairs in free-standing monolayers, in cells of 72 to 252 sites at Γ, with no spin–orbit coupling. Each charge's lowest shape and spin was searched for, and charged cells are corrected to a lone defect. HSE06, r²SCAN+rVV10 and rev-vdW-DF2 are relaxed on their own lattices. The screened hybrid, whose exact exchange follows the sheet's screening, is a single point on HSE06's structure. X_Y is X on a site of Y, v a vacancy, ad an adatom and i an interstitial. The levels missed their lab check, by about 15% of the gap against 12 that were measured on substrates, and ordered those no better than chance. HSE06's type of doping was right in 24 of 26 cases. No formation energy was checked against a measurement."], "members": [{"member": "C_Te–C_Te", "note": "HSE06's gap is 1.57 eV.", "HSE06": -0.81, "screened hybrid": -0.79, "r²SCAN+rVV10": -0.76, "rev-vdW-DF2": -0.79}, {"member": "N_Te–N_Te", "note": "HSE06's gap is 1.57 eV.", "HSE06": -0.81, "screened hybrid": -0.77, "r²SCAN+rVV10": -0.74, "rev-vdW-DF2": -0.75}, {"member": "O_Te–O_Te", "note": "HSE06's gap is 1.57 eV.", "HSE06": -0.93, "screened hybrid": -0.9, "r²SCAN+rVV10": -0.85}, {"member": "F_Te–F_Te", "note": "HSE06's gap is 1.57 eV.", "HSE06": -0.27, "screened hybrid": -0.13, "r²SCAN+rVV10": -0.13, "rev-vdW-DF2": 0.01}, {"member": "P_Te–P_Te", "note": "HSE06's gap is 1.57 eV. At the charge 0, r²SCAN+rVV10 has another shape or spin than HSE06, and rev-vdW-DF2 starts from that.", "HSE06": -0.77, "screened hybrid": -0.73, "r²SCAN+rVV10": -0.71, "rev-vdW-DF2": -0.76}, {"member": "S_Te–S_Te", "note": "No such level was found in or near the gap."}, {"member": "Se_Te–Se_Te", "note": "No such level was found in or near the gap."}], "agreement": {"margin": 0.1, "all methods": {"on_each_member's_sign": {"agree": 4, "disagree": 0, "too_close_to_tell": 1}, "on_each_pair's_order": {"agree": 6, "disagree": 0, "too_close_to_tell": 4}}, "screened hybrid against HSE06": {"on_each_member's_sign": {"agree": 5, "disagree": 0}, "on_each_pair's_order": {"agree": 7, "disagree": 0, "too_close_to_tell": 3}, "mean_difference": 0.054, "mean_absolute_difference_as_percent_of_the_mean_size": 7.5, "mean_absolute_difference_in_changes_between_members_as_percent_of_their_mean_size": 18.4}, "r²SCAN+rVV10 against HSE06": {"on_each_member's_sign": {"agree": 5, "disagree": 0}, "on_each_pair's_order": {"agree": 6, "disagree": 0, "too_close_to_tell": 4}, "mean_difference": 0.08, "mean_absolute_difference_as_percent_of_the_mean_size": 11.1, "mean_absolute_difference_in_changes_between_members_as_percent_of_their_mean_size": 14.7}, "rev-vdW-DF2 against HSE06": {"on_each_member's_sign": {"agree": 3, "disagree": 0, "too_close_to_tell": 1}, "on_each_pair's_order": {"agree": 3, "disagree": 0, "too_close_to_tell": 3}, "mean_difference": 0.0925, "mean_absolute_difference_as_percent_of_the_mean_size": 13.9, "mean_absolute_difference_in_changes_between_members_as_percent_of_their_mean_size": 51.2}}}, {"quantity": "the (0/-1) level, in eV above the middle of each method's own gap", "methods_and_checks": ["Plane-wave DFT, of single defects or pairs in free-standing monolayers, in cells of 72 to 252 sites at Γ, with no spin–orbit coupling. Each charge's lowest shape and spin was searched for, and charged cells are corrected to a lone defect. HSE06, r²SCAN+rVV10 and rev-vdW-DF2 are relaxed on their own lattices. The screened hybrid, whose exact exchange follows the sheet's screening, is a single point on HSE06's structure. X_Y is X on a site of Y, v a vacancy, ad an adatom and i an interstitial. The levels missed their lab check, by about 15% of the gap against 12 that were measured on substrates, and ordered those no better than chance. HSE06's type of doping was right in 24 of 26 cases. No formation energy was checked against a measurement."], "members": [{"member": "C_Te–C_Te", "note": "HSE06's gap is 1.57 eV.", "HSE06": 0.37, "screened hybrid": 0.34, "r²SCAN+rVV10": 0.34, "rev-vdW-DF2": 0.33}, {"member": "N_Te–N_Te", "note": "HSE06's gap is 1.57 eV.", "HSE06": 0.13, "screened hybrid": 0.16, "r²SCAN+rVV10": 0.19, "rev-vdW-DF2": 0.21}, {"member": "O_Te–O_Te", "note": "HSE06's gap is 1.57 eV.", "HSE06": 0.56, "screened hybrid": 0.69, "r²SCAN+rVV10": 0.66}, {"member": "F_Te–F_Te", "note": "HSE06's gap is 1.57 eV.", "HSE06": 0.49, "screened hybrid": 0.65, "r²SCAN+rVV10": 0.67, "rev-vdW-DF2": 0.78}, {"member": "P_Te–P_Te", "note": "HSE06's gap is 1.57 eV. At the charge 0, r²SCAN+rVV10 has another shape or spin than HSE06, and rev-vdW-DF2 starts from that.", "HSE06": -0.03, "screened hybrid": -0.06, "r²SCAN+rVV10": -0.01, "rev-vdW-DF2": 0.02}, {"member": "S_Te–S_Te", "note": "HSE06's gap is 1.57 eV. In HSE06 and the screened hybrid the perfect sheet's own level for trapped electrons is deeper than this one or within 0.2 eV of it, so in this step the defect holds them little better, if at all. At the charge -1 the carrier is lower when spread over the cell in r²SCAN+rVV10, where a higher state that holds it is counted.", "HSE06": 0.73, "screened hybrid": 0.84, "r²SCAN+rVV10": 0.81}, {"member": "Se_Te–Se_Te", "note": "No such level was found in or near the gap."}], "agreement": {"margin": 0.1, "all methods": {"on_each_member's_sign": {"agree": 5, "disagree": 0, "too_close_to_tell": 1}, "on_each_pair's_order": {"agree": 14, "disagree": 0, "too_close_to_tell": 1}}, "screened hybrid against HSE06": {"on_each_member's_sign": {"agree": 5, "disagree": 0, "too_close_to_tell": 1}, "on_each_pair's_order": {"agree": 14, "disagree": 0, "too_close_to_tell": 1}, "mean_difference": 0.0617, "mean_absolute_difference_as_percent_of_the_mean_size": 21.2, "mean_absolute_difference_in_changes_between_members_as_percent_of_their_mean_size": 29.0}, "r²SCAN+rVV10 against HSE06": {"on_each_member's_sign": {"agree": 5, "disagree": 0, "too_close_to_tell": 1}, "on_each_pair's_order": {"agree": 14, "disagree": 0, "too_close_to_tell": 1}, "mean_difference": 0.0683, "mean_absolute_difference_as_percent_of_the_mean_size": 20.3, "mean_absolute_difference_in_changes_between_members_as_percent_of_their_mean_size": 25.1}, "rev-vdW-DF2 against HSE06": {"on_each_member's_sign": {"agree": 3, "disagree": 0, "too_close_to_tell": 1}, "on_each_pair's_order": {"agree": 6, "disagree": 0}, "mean_difference": 0.095, "mean_absolute_difference_as_percent_of_the_mean_size": 45.1, "mean_absolute_difference_in_changes_between_members_as_percent_of_their_mean_size": 56.7}}}]}